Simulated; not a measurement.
{"property": "core-level binding energies and their shifts (XPS)", "molecule": "SiH3(NsBu2)", "molecule_name": "(di-sec-butylamino)silane", "structure_from": "One conformer of a single free molecule, which r²SCAN+rVV10 in our DFT code relaxed from the learned potential OrbMol's. Some such vapours are largely dimers, and some of these compounds may never have been made.", "series": ["Core levels of the monoaminosilanes, as free molecules, changing the amino group"], "definition": "A binding energy is the energy that takes one electron out of that atom's core shell, with the other electrons relaxed and the nuclei held, as in the main line of an X-ray photoelectron spectrum (XPS). It counts from the vacuum level. A shift is this line less the other, so that a positive one is a higher binding energy. Its initial-state part is the change in the depth of the shell's Kohn–Sham level without a hole, and its final-state part is the rest, which is negative where the hole is better screened. Satellites, multiplets and vibrations are left out.", "method": "Plane-wave PAW DFT in VASP 6.6.1, in r²SCAN, HSE06, RPBE and PBEsol, all on that one structure, with a cutoff of 450 eV, real-space projectors, Gaussian smearing of 0.05 eV and a cube 18 Å wide, with the Coulomb kernel cut off. The PAW files are Si_GW, H, C and N_GW. Each energy is the difference of two self-consistent total energies, with and without the hole (ΔSCF). The hole is spherical and has no spin, and the rest of the core is frozen. The runs have no spin. The electron leaves the molecule. With a hole the bands' fillings are held, with few or no empty bands, so VASP's warnings of too few bands and of their order are expected. The energy is minimised until a step gains under 3 meV, or for at most 40 steps (twice, if those still gain over 30), in PBEsol from the ground state's orbitals, and then in each other functional from the last one's. That aims at the state which grows out of the ground state, though where the hole pulls an empty level down, electrons can drift into it. Charges are Bader's, from critic2, and count the hole's own. They're only a rough guide to a shift, since a hole makes its atom's basin swell, and the border between two atoms of one element moves easily.", "scale": "The calculation gives only differences, so each functional is made to match one measured line of each element, which no shift depends on: Si 2p3/2 at 107.1 eV in SiH4 gas (our estimate from the 107.3 eV that Ozaki et al., 2016 give for Si 2p, which we take for the doublet's centre); C 1s at 290.84 eV in CH4 gas (as given by Wang and Chong, 2025); N 1s at 405.52 eV in NH3 gas (as given by Jana and Herbert, 2023).", "known_errors": "Our lab check was on free molecules. r²SCAN missed 90 measured shifts between two gases or two atoms of one by 0.14 eV on average, or 7% of their mean size (HSE06 by 0.16 eV, RPBE by 0.21 eV and PBEsol by 0.17 eV), and by 0.8 at most, and had the right sign in 86 of the 86 of 0.2 eV or more. That met our own marks. On the molecules by which we chose the PAW files, r²SCAN's shifts differed on average from those of all-electron PySCF, whose whole core relaxes, by 0.18 eV for Si (7%; 6 molecules; 0.11 eV in the final-state part alone), 0.05 eV for C (1%; 10 molecules; 0.03 eV in the final-state part alone) and 0.04 eV for N (1%; 8 molecules; 0.02 eV in the final-state part alone). A line also depends on its structure: bonds 0.02 Å shorter moved one molecule's Hf 4f by 0.22 eV.", "lines": [{"line": "Si 2p3/2", "atom": "Si1", "which_is": "Si bonded to 3 H and N", "atoms_like_it_with_itself": 1, "bond_lengths_ang": {"H": [1.48, 1.49, 1.49], "N": [1.72]}, "binding_energy_eV": {"r²SCAN": 106.34, "HSE06": 106.37, "RPBE": 106.27, "PBEsol": 106.31}, "shifts": [{"from": "free SiH4's Si bonded to 4 H", "eV": {"r²SCAN": -0.76, "HSE06": -0.73, "RPBE": -0.83, "PBEsol": -0.79}, "initial-state_part_in_r²SCAN_eV": -0.24, "final-state_part_in_r²SCAN_eV": -0.52}], "in_r²SCAN": {"bader_charge_without_and_with_the_hole_e": [2.73, 2.11]}}, {"line": "C 1s", "atom": "C2", "which_is": "C bonded to 3 H and C", "atoms_like_it_with_itself": 2, "bond_lengths_ang": {"H": [1.09, 1.09, 1.09], "C": [1.52]}, "binding_energy_eV": {"r²SCAN": 290.3, "HSE06": 290.3, "RPBE": 290.25, "PBEsol": 290.31}, "shifts": [{"from": "free CH4's C bonded to 4 H", "eV": {"r²SCAN": -0.54, "HSE06": -0.54, "RPBE": -0.59, "PBEsol": -0.53}, "initial-state_part_in_r²SCAN_eV": 0.2, "final-state_part_in_r²SCAN_eV": -0.74}], "in_r²SCAN": {"bader_charge_without_and_with_the_hole_e": [0.0, -1.13], "range_of_the_like_atoms'_initial-state_shifts_from_this_one_eV": [0.0, 0.15]}}, {"line": "C 1s", "atom": "C3", "which_is": "C bonded to 2 H and 2 C", "atoms_like_it_with_itself": 2, "bond_lengths_ang": {"H": [1.09, 1.1], "C": [1.52, 1.53]}, "binding_energy_eV": {"r²SCAN": 290.26, "HSE06": 290.28, "RPBE": 290.21, "PBEsol": 290.32}, "shifts": [{"from": "free CH4's C bonded to 4 H", "eV": {"r²SCAN": -0.58, "HSE06": -0.56, "RPBE": -0.63, "PBEsol": -0.52}, "initial-state_part_in_r²SCAN_eV": 0.45, "final-state_part_in_r²SCAN_eV": -1.03}], "in_r²SCAN": {"bader_charge_without_and_with_the_hole_e": [0.06, -1.04], "range_of_the_like_atoms'_initial-state_shifts_from_this_one_eV": [0.0, 0.08]}}, {"line": "C 1s", "atom": "C4", "which_is": "C bonded to H, N and 2 C", "atoms_like_it_with_itself": 2, "bond_lengths_ang": {"H": [1.1], "N": [1.47], "C": [1.53, 1.53]}, "binding_energy_eV": {"r²SCAN": 291.15, "HSE06": 291.2, "RPBE": 291.07, "PBEsol": 291.22}, "shifts": [{"from": "free CH4's C bonded to 4 H", "eV": {"r²SCAN": 0.31, "HSE06": 0.36, "RPBE": 0.23, "PBEsol": 0.38}, "initial-state_part_in_r²SCAN_eV": 1.52, "final-state_part_in_r²SCAN_eV": -1.21}], "in_r²SCAN": {"bader_charge_without_and_with_the_hole_e": [0.42, -0.7]}}, {"line": "C 1s", "atom": "C5", "which_is": "C bonded to 3 H and C", "atoms_like_it_with_itself": 2, "bond_lengths_ang": {"H": [1.09, 1.09, 1.09], "C": [1.53]}, "binding_energy_eV": {"r²SCAN": 290.11, "HSE06": 290.12, "RPBE": 290.06, "PBEsol": 290.14}, "shifts": [{"from": "free CH4's C bonded to 4 H", "eV": {"r²SCAN": -0.73, "HSE06": -0.72, "RPBE": -0.78, "PBEsol": -0.7}, "initial-state_part_in_r²SCAN_eV": 0.14, "final-state_part_in_r²SCAN_eV": -0.87}], "in_r²SCAN": {"bader_charge_without_and_with_the_hole_e": [0.01, -1.09], "range_of_the_like_atoms'_initial-state_shifts_from_this_one_eV": [0.0, 0.11]}}, {"line": "N 1s", "atom": "N6", "which_is": "N bonded to 2 C and Si", "atoms_like_it_with_itself": 1, "bond_lengths_ang": {"C": [1.47, 1.47], "Si": [1.72]}, "binding_energy_eV": {"r²SCAN": 403.56, "HSE06": 403.6, "RPBE": 403.51, "PBEsol": 403.73}, "shifts": [{"from": "free NH3's N bonded to 3 H", "eV": {"r²SCAN": -1.96, "HSE06": -1.92, "RPBE": -2.01, "PBEsol": -1.78}, "initial-state_part_in_r²SCAN_eV": -0.01, "final-state_part_in_r²SCAN_eV": -1.95}], "in_r²SCAN": {"bader_charge_without_and_with_the_hole_e": [-1.54, -1.34]}}], "agreement_of_the_functionals": {"shifts_whose_sign_they_agree_on": 6, "shifts_whose_sign_they_disagree_on": 0, "their_mean_span": "0.12 eV, or 15% of the shifts' mean size"}, "structure": {"about": "In Å. The atoms with lines are numbered.", "atoms": ["Si1 0.00 0.00 0.00", "C2 -0.18 1.01 3.53", "C3 -1.30 1.86 2.96", "C4 -2.67 0.07 0.79", "C5 -3.41 0.13 -0.55", "N6 -1.37 0.74 0.72", "H 0.96 1.08 -0.35", "H 0.73 -0.98 0.85", "H -0.40 -0.74 -1.23", "C -1.24 2.02 1.44", "C -2.24 3.06 0.94", "C -2.53 -1.37 1.30", "C -3.86 -2.08 1.53", "H 0.80 1.44 3.29", "H -0.20 0.00 3.12", "H -0.24 0.93 4.62", "H -2.28 1.44 3.24", "H -1.27 2.86 3.41", "H -0.23 2.39 1.20", "H -2.06 4.02 1.43", "H -3.27 2.76 1.16", "H -2.14 3.20 -0.13", "H -3.28 0.61 1.53", "H -2.88 -0.45 -1.30", "H -3.46 1.16 -0.90", "H -4.43 -0.25 -0.47", "H -1.97 -1.34 2.24", "H -1.92 -1.95 0.60", "H -4.39 -2.26 0.59", "H -4.51 -1.50 2.18", "H -3.70 -3.05 2.00"]}, "run_times": ["the ground state of a molecule in VASP, in PBEsol and then RPBE and then r²SCAN and then HSE06 (31 atoms): 329 s on 16 vCPUs (AMD EPYC).", "a core hole of a molecule in VASP, in PBEsol and then RPBE and then r²SCAN and then HSE06, 6 runs (31 atoms): 270 to 308 s each on 16 vCPUs (AMD EPYC)."]}